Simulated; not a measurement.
{"formula": "C2H7Cl2MnNO2", "space_group": "C2/c", "property": "band gap and magnetic moments under pressure", "method": {"name": "r²SCAN+U+rVV10 (U = 1.7 eV on Mn), from cells of slightly less and more volume with the shape and atoms relaxed, at 0 K", "program": "dft", "known_error": "In our tests of r²SCAN on nine mostly stiff crystals without moments, the gap's dE/d ln V was on average 1.0 eV from the measured one and its dE/dP 7 meV per GPa, though a soft crystal's error per GPa can be many times that, and those tests say nothing of a magnet's slopes."}, "notes": ["Its molecules, chains or layers are only weakly bound to one another, so the modulus, and any slope per GPa, is rough.", "The remaining notes are on the crystal's structure and ground state.", "In our tests on oxides of divalent Mn or Ni, the gap in r²SCAN with a U was mostly too narrow, by up to 1.8 eV.", "r²SCAN+U+rVV10 can choose the wrong magnetic order, or give one to a crystal that really has none."], "values": {"gap_slope_with_pressure_meV_per_GPa": -85.1, "gap_slope_with_log_volume_eV": 1.99, "least_direct_gap_slope_with_log_volume_eV": 1.99, "log_moment_slope_with_log_volume": 0.03, "hydrostatic_bulk_modulus_GPa": 23.4}, "structure": {"cell": {"a": 15.122, "b": 6.952, "c": 13.265, "beta": 107.24}, "sites": [["N", "8f", 0.0947, 0.1059, 0.4064], ["H", "8f", -0.0086, 0.2685, 0.8551], ["H", "8f", -0.0007, 0.4792, 0.3757], ["H", "8f", 0.024, 0.1032, 0.3914], ["H", "8f", 0.0663, 0.3624, 0.9735], ["H", "8f", 0.1165, -0.0171, 0.3758], ["H", "8f", 0.1141, 0.2288, 0.3737], ["H", "8f", 0.1255, 0.1091, 0.4862], ["Mn", "8f", 0.2473, 0.3561, 0.2471], ["C", "8f", 0.0384, 0.3868, 0.8886], ["C", "8f", 0.118, 0.3923, 0.8427], ["O", "8f", 0.1468, 0.4464, 0.3216], ["O", "8f", 0.1528, 0.2329, 0.8282], ["Cl", "8f", 0.1302, 0.1015, 0.1456], ["Cl", "8f", 0.1959, 0.3887, 0.6077]], "relaxed_in": "r²SCAN+U+rVV10 (U = 1.7 eV on Mn)", "starting_structure": "a measured one from the Crystallography Open Database"}, "ground_state": {"method": "r²SCAN+U+rVV10", "program": "dft", "energy_above_hull_meV_per_atom": 44, "band_gap_eV": 4.25, "magnetic_order": "antiferromagnetic"}, "notes_on_the_results": {"notes": ["With 2% less and more volume (steps of 0.02 in ln V), and the shape and atoms relaxed, in the same magnetic order, the pressure changes by +0.49 and −0.44 GPa, which is a bulk modulus of 23.4 GPa. Each 1% of volume changes a by 0.23%, b by 0.15% and c by 0.66%, and the angles too.", "The r²SCAN+U+rVV10 gap changes by −42 meV when squeezed and by +38 meV when stretched, so dE/d ln V is 1.99 eV and dE/dP is −85.1 meV per GPa.", "The gap stays direct, so the least direct gap has nearly the same slope.", "The integral of the spin density's size, which is 0.33 μB per atom, changes by −0.05% when squeezed and by +0.05% when stretched, so d ln m/d ln V is 0.03."]}, "run_times": {"this_property": ["r²SCAN+U+rVV10 relaxation in a fixed cell, 9 runs (60 atoms, 64 k-points, spin-polarised): from 69 s (4 steps) to 5.0 min (7 steps) on 16 vCPUs, summing to 27 min.", "r²SCAN+U+rVV10 single point with band energies, 3 runs (60 atoms, 64 k-points, bands at 30 k-points, spin-polarised): 1.7 to 2.0 min each on 16 vCPUs (Intel Xeon), summing to 5.6 min.", "Together these used 8.6 vCPU-hours."]}}